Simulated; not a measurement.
{"formula": "Ge2SeS", "space_group": "P2_1/m", "property": "point defect", "of": {"defect": "Ga on Ge's site", "site": ["Ge", "2e", 0.3631, 0.25, 0.8847]}, "method": {"name": "r²SCAN+rVV10 supercell at one k-point, searched from several starting structures in PBEsol, corrected for its size, and set against HSE06's band edges", "program": "VASP 6.6.1, with our DFT code for the band edges and the permittivity, and pydefect 0.10.1 for the correction", "known_error": "Twenty donors' levels were 0.15 eV from measured ones on average, but the seven deeper than 0.1 eV were 0.4 off and the worst 1.4; formation energies were 0.5 eV off for Schottky and Frenkel pairs, nearly all in halides, and a like calculation of neutral oxygen vacancies was 0.8 eV off."}, "notes": ["The remaining notes are on the crystal's structure and ground state.", "The gap in r²SCAN+rVV10 is typically 20 to 30% too narrow, by our tests."], "caution": "Some of these results are doubtful; see the notes after them.", "values": {"host_band_gap_eV": 1.54, "stable_charges": [1, 0, -1], "transition_levels": [{"charges": "+1/0", "above_valence_band_eV": null, "below_conduction_band_eV": null}, {"charges": "0/-1", "above_valence_band_eV": 0.47, "below_conduction_band_eV": 1.07}], "formation_energy_with_fermi_level_at_valence_band_top_eV": {"+1": null, "0": 1.1, "-1": 1.57}, "formation_energy_with_fermi_level_in_mid_gap_eV": 0.79, "growth_for_these_energies": {"favours_the_defect": "most", "chemical_potentials_from_elements_at_0_K_eV": {"Ga": -1.14, "Ge": 0.0}, "in_equilibrium_with": ["the phases into which the crystal would decompose, in its place", "elemental Ge", "solid GeSe from Alexandria", "solid Ga₂S₃ from the Materials Project"]}, "unpaired_electrons": {"+1": 0, "0": 1, "-1": 0}, "capture_of_a_carrier": {"charge_before": 0, "captures": "electron", "zero_phonon_line_eV": 1.08, "relaxation_energy_eV": 0.26, "mean_phonon_energy_meV": 27, "huang_rhys_factor": null, "classical_barrier_to_nonradiative_capture_eV": 0.64, "emission_peak_if_radiative_eV": 0.82, "emission_width_at_300_K_eV": 0.28}}, "structure": {"cell": {"a": 4.499, "b": 3.708, "c": 10.725, "beta": 90.54}, "sites": [["Ge", "2e", 0.1103, 0.25, 0.3669], ["Ge", "2e", 0.3631, 0.25, 0.8847], ["Se", "2e", 0.5082, 0.25, 0.6536], ["S", "2e", 0.9856, 0.25, 0.1462]], "relaxed_in": "r²SCAN+rVV10", "starting_structure": "an ordered model of a disordered alloy, made by putting other elements into a structure from the Materials Project or the Crystallography Open Database and relaxing it with the learned potential PET-OMat"}, "ground_state": {"method": "r²SCAN+rVV10", "program": "our DFT code", "energy_above_hull_meV_per_atom": 30, "magnetic_order": "none"}, "repeats": [{"of": "the study of a defect", "report": ["Where the record gives no value, any figure that this repeat has for it isn't a value either.", "With r²SCAN+rVV10, our DFT code recomputed the charge states that are stable or nearly so, on VASP's structures, with its own PAW files and elemental energies. The conditions of growth, the permittivity and HSE06's shift of the band edges weren't recomputed. Our DFT code's orbitals weren't examined, so VASP's runs decide which states count, and which of them move with a band edge. VASP's values are in brackets. Counting from the valence-band top, it has (+1/0) at 0.28 eV (0.28 eV); (0/−1) at 0.49 eV (0.47 eV). The defect's formation energy in mid-gap is 0.81 eV (0.79 eV), and its emission peaks at 0.81 eV (0.82 eV). The band is 0.28 eV wide (0.28 eV) at 300 K, but that keeps the phonons' energy from VASP's forces. The light is that of the transition that was picked from VASP's levels, and its relaxation is 0.25 eV (0.26 eV).", "The repeat doesn't remove any doubt that the notes give."], "run_times": {"this_calculation": ["Our DFT code, r²SCAN+rVV10 single point, 5 runs (48 atoms, 1 k-point): from 18 s to 48 s (spin-polarised) on 4 vCPUs (AMD EPYC), summing to 2.2 min.", "pydefect, finite-size charge corrections, 3 runs: 2 to 3 s each on 4 vCPUs (AMD EPYC), summing to 8 s.", "Our DFT code, r²SCAN+rVV10 single point with band energies, 2 runs (8 atoms, 120 k-points): 9 s (bands at 4 k-points) and 14 s (bands at 26 k-points) on 4 vCPUs (AMD EPYC).", "Together these used 11 vCPU-minutes."]}}], "notes_on_the_results": {"notes": ["Charges from +1 to −1 were calculated, in a supercell of 48 atoms whose images lie 9.7 Å apart. There, at one mean-value k-point, away from Γ, VASP relaxed eight defect structures with PBEsol, and then, with r²SCAN+rVV10, the best at each charge that the defect held. A relaxation stops, often at its first step in the second functional, once it is predicted to gain under 4 meV more in the first or 8 meV in the second, and that gain is counted. One that runs out of steps may have up to 50 meV left. The size correction (after Kumagai and Oba) uses a static permittivity of 17 to 22 by axis. Of two sites it is on the one that is lowest at a charge of −1, by 0.20 eV in PBEsol. Its other charges were started only there, and on another site its levels may differ.", "Aligned by the mean electrostatic potential, HSE06's valence-band top lies 0.16 eV below r²SCAN+rVV10's, and its conduction-band bottom 0.19 eV above r²SCAN+rVV10's, whose gap is 1.20 eV with the supercell's settings. Unless it is said below, a deep level stays put while those edges move, so its depth changes by that edge's shift.", "At a charge of −1, it has 3 S at 2.52 to 3.05 Å, 1 Se at 2.67 Å and 2 Ge at 2.79 to 2.91 Å, where Ge had 2 S at 2.45 Å and 1 Se at 2.57 Å, and lies 0.4 Å off the site. At a charge of 0, with one unpaired electron, it has 2 S at 2.43 to 2.46 Å and 1 Se at 2.56 Å, where Ge had 2 S at 2.45 Å and 1 Se at 2.57 Å. At a charge of +1, it has 3 S at 2.38 to 2.63 Å and 1 Se at 2.56 Å, where Ge had 2 S at 2.45 Å and 1 Se at 2.57 Å, and lies 0.7 Å off the site, and one Se atom has moved 0.7 Å towards the defect's site.", "These energies put the crystal 30 meV per atom above its competing phases of other formulas, so it is taken as level with them, which narrows the chemical potentials' range or fixes them.", "At a charge of 0 the defect can capture an electron from the conduction-band bottom, which frees 1.08 eV. The atoms then move, by 6.2 amu^½ Å in mass-weighted distance, and give 0.26 eV to phonons, so the emission peaks at 0.82 eV. Of that relaxation, 0.08 eV is the correction for the cell's size, mostly for the ions' polarisation beyond it. The motion and its forces are only those within the cell. By the forces that set off that motion, the phonons' mean energy is 27 meV, and so the Huang–Rhys factor is 9.5. That makes the band 0.20 eV wide at half its height in the cold, and 0.28 eV at 300 K. The two states' parabolas cross 0.64 eV up, which is the classical barrier to capture without light. Any error in HSE06's gap passes into these energies. Stiff modes rule the phonons' mean energy, and far softer ones the atoms' motion, so that Huang–Rhys factor can't be trusted. In our tests in GaN, this method's emission peaks were 0.15 to 0.9 eV too low.", "These numbers aren't settled, and are only for information. With the Fermi level at the valence-band top, the formation energy came out at 0.82 eV at a charge of +1. Counted from the valence-band top, the runs put the level (+1/0) at 0.28 eV.", "The energy at a charge of +1 and the levels beside it aren't settled, since they turn on whether one of its orbitals shifts with a band edge from r²SCAN to HSE06. Only the nearest neighbours are listed, so longer bonds may be left out."]}, "run_times": {"this_property": ["Our DFT code, r²SCAN single point, 2 runs (8 atoms): 7 s (60 k-points) and 12 s (200 k-points) on 4 vCPUs (AMD EPYC).", "Our DFT code, r²SCAN single point with band energies, 3 runs (8 atoms): from 6 s (60 k-points, bands at 24 k-points) to 16 s (60 k-points, bands at 110 k-points) on 4 vCPUs (AMD EPYC), summing to 33 s.", "Our DFT code, HSE06 single point with band energies (8 atoms, 96 k-points, bands at 4 k-points): 1.8 min on 16 vCPUs (AMD EPYC).", "Our DFT code, r²SCAN DFPT Γ-point phonons, permittivity and Born charges with their ground state (8 atoms, 120 k-points, 360-point k-mesh for the density and further k-points of its own for the field's response): 2.0 min on 16 vCPUs (AMD EPYC).", "pydefect, finite-size charge corrections, 9 runs: 2 to 3 s each on 4 vCPUs, summing to 20 s.", "Its runs, timed or not, include those on the perfect crystal, and any on an element, but not those behind its hull of competing phases."]}}